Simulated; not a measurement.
{"formula": "Er5Sb3", "space_group": "P6_3/mcm", "property": "magnetic ground state among collinear orders", "method": {"name": "r²SCAN+rVV10", "program": "our DFT code", "known_error": "On metals with no moment on V to Ni or in an f shell in our tests, it told rightly whether a magnet has a net moment or is an antiferromagnet in 4 of 7, gave moments to 7 of 18 that have no magnetic order, and made weak magnets' moments several times too large. Its competing phases and elements may have used any of our builds. Put on one zero, their energies agreed within 0.13 meV per atom in nine of ten, but about one magnetic run in fifty ended in another state."}, "notes": ["The moments are spins alone, and a site's is that within a sphere whose radius is about 0.4 of its atom's shortest bond.", "A label such as Er1 counts that element's sites, in the structure's order.", "The values with spin–orbit coupling rest on a further run, with no atom moved and the spins started along c. All the others leave it out. That run, and the one without it on the same k-points, are VASP's in r²SCAN, since our DFT code can't add it with our PAW files that hold 4f electrons in the core. VASP's hold them there too.", "Er is calculated as trivalent, with its 4f electrons held in the core, so their moment and levels are left out. Its PAW file is pslibrary's, regenerated with an added f projector that was set by agreement with VASP.", "The ground state's values with spin–orbit coupling are our DFT code's without it, plus the changes that VASP finds in r²SCAN, since our DFT code can't add it with our PAW files that hold 4f electrons in the core."], "caution": "Some of these results are doubtful; see the notes after them.", "values": {"magnetic_order_without_4f_moments": "ferromagnetic", "kind_of_order_is_decided_in_this_method": false, "net_moment_without_4f_moments_μB_per_formula_unit": 0.76, "magnetisation_without_4f_moments_T": 0.043, "site_moments_without_4f_moments_μB": {"Er1": 0.15, "Er2": 0.03}, "spin_polarisation_at_fermi_level_percent_without_4f_moments": -9, "with_spin_orbit": {"sizes_of_spin_moments_without_4f_moments_μB": {"Er": {"from": 0.05, "to": 0.2}}, "net_spin_moment_without_4f_moments_μB_per_formula_unit": 1.11}, "without_it_on_the_same_k_points": {"sizes_of_spin_moments_without_4f_moments_μB": {"Er": {"from": 0.06, "to": 0.21}}, "net_spin_moment_without_4f_moments_μB_per_formula_unit": 1.13}, "list_of_orders": [{"order": "parallel spins", "energy_meV_per_magnetic_atom": 0}, {"order": "no moments", "energy_meV_per_magnetic_atom": 7.0}]}, "structure": {"cell": {"a": 8.823, "c": 6.177}, "sites": [["Er", "4d", "1/3", "2/3", 0], ["Er", "6g", 0.2471, 0, 0.25], ["Sb", "6g", 0.6118, 0, 0.25]], "relaxed_in": "r²SCAN+rVV10", "starting_structure": "a calculated one from the Materials Project"}, "ground_state": {"method": "r²SCAN+rVV10", "program": "our DFT code", "energy_above_hull_meV_per_atom": 0}, "notes_on_the_results": {"notes": ["By their coarse meshes of k-points, the list's energies can be several meV off.", "Its only moments lie outside the 4f shells of Er. The real crystal's order would be set by the 4f moments, which are left out.", "The polarisation is averaged over about 0.1 eV, and is negative since it favours the minority spin.", "The magnetic order is undecided, since a rougher run with opposed spins, which are slight within the atomic spheres, ended near or below parallel spins and wasn't followed up. The values are for the lowest of the other states. DFT often gives a metal weak moments, outside its 4f shells, that the real one lacks, so this one's may not be real. In the real crystal, ordered 4f spins can induce such weak moments, and set their order.", "No state is clearly lower than this one, of those found from 14 collinear starts. The list's distances and energies, per magnetic atom, are from rougher runs with fewer k-points, on the structure relaxed from parallel spins. With the full k-points, and relaxed only where that promised a gain, the best other state lies 6.3 meV per magnetic atom higher. One rougher run, whose opposed spins are slight within the atomic spheres, ended 0.3 meV per magnetic atom above parallel spins, and isn't counted among the other states. So parallel spins may lead by less or not at all. The atoms that count as magnetic here are 2/5 of the Er.", "Its states at the Fermi level have no value with spin–orbit coupling, since the ground state and the further runs with it and without it don't all have the same net moment, which may or may not be the coupling's doing."]}}